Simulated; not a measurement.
{"formula": "TiNbGe2As2", "space_group": "P4mm", "property": "relaxed structure and formation energy", "method": {"name": "r²SCAN", "program": "dft", "known_error": "On compounds other than oxides and halides in our tests, it missed measured formation enthalpies by 0.06 eV per atom and volumes by 1.6% on average. Its competing phases and elements may have used any of our builds. Put on one zero, their energies agreed within 0.13 meV per atom in nine of ten, but about one magnetic run in fifty ended in another state."}, "notes": ["A learned potential took the relaxation's first steps, and DFT finished it. No distortion of lower symmetry was looked for, except any that an order of spins or orbitals brings, so the crystal may be unstable against one.", "The hull is built from a list of measured and predicted phases of these elements, in the same method. Most of those were relaxed by a learned potential and then loosely by DFT, which in a few left the potential's cell as it was.", "In our tests the cohesive energies of 22 transition metals missed by 0.4 eV per atom on average, and a compound carries its elements' errors in proportion.", "The states at the Fermi level are averaged over about 0.1 eV.", "A label such as As1 counts that element's sites, in the structure's order.", "Our list of phases has no other structure of this formula, so none was compared."], "structure": {"cell": {"a": 3.564, "c": 7.929}, "sites": [["Ti", "1a", 0, 0, 0], ["Nb", "1b", 0.5, 0.5, 0.4717], ["Ge", "2c", 0.5, 0, 0.7373], ["As", "1a", 0, 0, 0.3409], ["As", "1b", 0.5, 0.5, 0.1199]], "relaxed_in": "r²SCAN", "before_relaxation": {"source": "a calculated one from the Open Quantum Materials Database", "space_group": "P4mm", "cell": {"a": 3.581, "c": 7.95}, "sites": [["Ti", "1a", 0, 0, 0], ["Nb", "1b", 0.5, 0.5, 0.4721], ["Ge", "2c", 0.5, 0, 0.7388], ["As", "1a", 0, 0, 0.3401], ["As", "1b", 0.5, 0.5, 0.1198]]}}, "values": {"formation_energy_eV_per_atom": -0.557, "energy_above_hull_meV_per_atom": 61, "cohesive_energy_eV_per_atom": 4.66, "band_gap_eV": 0.0, "states_at_fermi_level_per_eV_per_atom": 0.28, "unenhanced_sommerfeld_coefficient_mJ_per_K2_per_mol_of_atoms": 0.66, "density_g_per_cm3": 7.19, "volume_Å3_per_atom": 16.78, "magnetic_order": "none", "dimensions_of_bonding": 3, "is_polar": true, "nearest_neighbours_Å": {"Ge–Ge": 2.52, "Ti–As": 2.69, "Nb–As": 2.73}, "neighbours": {"Ti": "5 As (4 at 2.69 and 1 at 2.70 Å) and 4 Ge at 2.74 Å", "Nb": "5 As (4 at 2.73 and 1 at 2.79 Å), 4 Ge at 2.76 Å and 4 Nb at 3.56 Å", "Ge": "4 Ge at 2.52 Å, 2 Ti at 2.74 Å and 2 Nb at 2.76 Å", "As1": "1 Ti at 2.70 Å, 4 Nb at 2.73 Å and 4 As at 3.07 Å", "As2": "4 Ti at 2.69 Å, 1 Nb at 2.79 Å and 4 As at 3.07 Å"}, "shortest_distances_of_other_pairs_Å": {"Ti–Ti": 3.56}, "lowest_mixture_of_other_formulas": [{"formula": "NbAs", "space_group": "I4_1md", "share_of_atoms": 0.333, "formation_energy_eV_per_atom": -0.792, "structure_is_from": "the Materials Project"}, {"formula": "TiAs", "space_group": "P6_3/mmc", "share_of_atoms": 0.333, "formation_energy_eV_per_atom": -1.06, "structure_is_from": "the Materials Project"}, {"formula": "Ge", "share_of_atoms": 0.333}], "energy_above_that_mixture_meV_per_atom": 61}, "notes_on_the_results": {"notes": ["Through its 5 As, Ti shares edges with 4 Ti and 4 Nb, and corners with 4 Ti (Ti–As–Ti 139°). Through its 5 As, Nb shares edges with 4 Ti and 4 Nb, and corners with 4 Nb (Nb–As–Nb 135°). That count leaves out Ge.", "The formation energy is relative to ω-Ti (lower in r²SCAN than its usual form), bcc Nb, diamond Ge and black As (not its usual form).", "No lower state came from starting with parallel or opposed spins."]}, "run_times": {"relaxation_and_ground_state": ["The learned potential PET-MAD, first guess at the structure, which DFT may not use (6 atoms): 11 s on 4 vCPUs (AMD EPYC).", "r²SCAN single point, 13 runs: from 6 s (6 atoms, 294 k-points, light settings) to 33 s (12 atoms, 192 k-points, spin-polarised, light settings) on 4 vCPUs (AMD EPYC), summing to 3.2 min.", "r²SCAN relaxation (6 atoms, 384 k-points, 6 steps): 17 s on 4 vCPUs (AMD EPYC).", "r²SCAN single point with band energies (6 atoms, 432 k-points, bands at 205 k-points): 27 s on 4 vCPUs (AMD EPYC).", "Together these used 16 vCPU-minutes."]}}